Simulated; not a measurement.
{"step": "Al(CH3)Cl2* → Al(CH3)Cl* + Cl*", "face": "RuAl(110)", "about": "Part of a network of reactions for the thermal atomic layer deposition of RuAl on itself. The slab was cut from the crystal at rev-vdW-DF2's lattice (a = 2.993 Å), and is 6.3 Å thick, with its lowest 50% of atoms held and Al and Ru outermost. In rev-vdW-DF2 its surface energy is 42% above that of the lowest face that was tried, (100), at chemical potentials midway between those of the film's equilibria with its two neighbouring solids. In rev-vdW-DF2's tests of this slab with Cl, CO and an adatom, a finer k-mesh than the energies' moved an energy of adsorption by up to 0.007 eV (0.4%), a wider cell (where the site was the same) by 0.01 eV (0.6%), and more held layers by 0.05 eV (2.7%), where the percentages are of those energies' mean size. The clean slab has no moment in rev-vdW-DF2, but r²SCAN+rVV10 has a magnetic state that is 1 meV an atom lower, which isn't used.", "method": "Plane-wave PAW DFT in our DFT code. rev-vdW-DF2 made the structures and vibrations, from starts that learned potentials proposed, and r²SCAN+rVV10, optB88-vdW and RPBE are single points on those structures. optB88-vdW is close kin to rev-vdW-DF2, so their agreement shows little, and RPBE has no dispersion, so it binds large fragments too weakly. A star marks what is adsorbed. Each fragment is alone in its cell on a clean face, where a film that grows is crowded and rough. Energies are electronic, with no zero-point energy unless they say so. The slab is Al32Ru32, with its lowest 32 atoms held, in a cell of 1.01 nm² by 25 Å, with a dipole correction. Its k-mesh is 2×2 shifted for structures and 3×3 for energies, which are extrapolated from a Gaussian smearing of 0.2 eV. Each energy had a search for lower electronic states. rev-vdW-DF2's also tested for a magnet, and the other methods have spin only where it found one. Wavenumbers are with the slab held still, so by the reduced mass the stretch of a bond to one of its atoms is too low, by up to about half where that atom is much the lighter. Reactants and products are each at their lowest found, and apart, from runs that aren't among those timed here. Free molecules and solids were relaxed in rev-vdW-DF2 too, in cells and meshes of their own, and each method has one cutoff for them and the slab. Atoms count as bonded within 1.22 times the sum of their covalent radii plus 0.1 Å, and hollows of different stacking aren't told apart.", "search": "The learned potential PET-MAD began 18 scans and 40 guesses with the bonds half made, and refined the lowest, which it also tried at 24 other places. Another learned potential climbed from 32 copies of the lowest tops. DFT tried 3 of the lowest paths, and a lower one may exist. Moves between sites and conformers are taken to be faster than the step. One calculator jumped between all these structures, which is the likely cause of any warning on its trajectory's energy.", "known_errors": ["Against 15 barriers of small molecules on Ru, Rh, Ir and NiAl, derived from measurements (three are those of functionals that match molecular beams, one of them RPBE), the mean absolute error was 0.41 eV (46% of the mean size) in rev-vdW-DF2, 0.50 (55%) in r²SCAN+rVV10, 0.35 (39%) in optB88-vdW and 0.16 (18%) in RPBE. On average rev-vdW-DF2 put the 7 from the gas 0.56 eV (77%) too low, the 5 splittings on the surface 0.29 eV (31%) too low and the 3 recombinations 0.28 eV (22%) too high. In rev-vdW-DF2, 29 differences between them of over 0.2 eV (0.87 on average) were 58% off, and 86% had the right sign. So rev-vdW-DF2 missed our pass mark (0.2 eV and 25%, with differences under 50% off and 85% right in sign). RPBE met it. Trends between faces are barely tested. No measured case had a halogen, a precursor or a large ligand, or was on Mo or a silicide.", "In all 26 whole reactions that were checked against tabulated enthalpies (of metal halides, carbonyls and RuO₄), all four methods put the way from the gaseous precursor to the film too far uphill, by a mean 1.6 to 1.9 eV a molecule (47% to 57% of the mean size). Their spread doesn't show this error, and how it's shared among the steps is unknown.", "A random 162 steps were searched again on PET-MAD alone, about three times as hard and from another seed. In rev-vdW-DF2 its top was over 0.1 eV lower (about 14% of a typical barrier) in 24, and that much higher in 11. Only 10 of the lower ones were converged saddles that lead to the products, and those were at most 0.5 eV lower.", "As a test of the program alone, VASP made r²SCAN+rVV10 single points on the same structures for 1099 steps of smaller fragments without spin. Its barriers differed from our DFT code's by a mean 0.004 eV (0.6% of their mean size), and by at most 0.03."], "outcome": "The top is a saddle that was converged on DFT's forces, with a negative curvature along its mode. DFT relaxations from its two sides gave the structures before and after it. Those could stop at 0.05 eV/Å, so either may be a shelf and no true minimum.", "top_above_the_reactants_eV": {"rev-vdW-DF2": 0.12, "r²SCAN+rVV10": 0.07, "optB88-vdW": 0.15, "RPBE": 0.24, "range": "0.17 eV, 117% of their mean size (0.08 eV without RPBE)"}, "top_above_the_free_molecule_eV": {"rev-vdW-DF2": -2.01, "r²SCAN+rVV10": -2.34, "optB88-vdW": -1.97, "RPBE": -0.83, "range": "1.51 eV, 84% of their mean size (0.37 eV without RPBE)", "signs": "agree"}, "reaction_energy_eV": {"rev-vdW-DF2": -0.02, "r²SCAN+rVV10": -0.03, "optB88-vdW": 0.05, "RPBE": 0.02, "range": "0.08 eV, of values near zero (0.08 eV without RPBE)", "signs": "too near zero to tell"}, "rates": {"about": "By transition-state theory, at kT/h over the highest in free energy of the top and the two sides, with no tunnelling, diffusion or count of equivalent paths. Where two fragments meet, a constant is per site, and is to be multiplied by both coverages. The adsorbate's atoms vibrate harmonically on a rigid slab, with imaginary modes and those under 50 cm⁻¹ raised to that, which understates the entropy of what is loosely bound.", "°C": [200, 300, 400], "forward": {"rev-vdW-DF2_zero_point_change_to_the_top_eV": -0.03, "rev-vdW-DF2_prefactor_over_the_top_at_300_°C_per_s": "2.7e+12", "log10_rate_constant_per_s": {"rev-vdW-DF2": [11.4, 11.6, 11.7], "r²SCAN+rVV10": [11.9, 12.0, 12.1], "optB88-vdW": [11.1, 11.4, 11.6], "RPBE": [10.2, 10.6, 10.9], "range": [1.7, 1.4, 1.2], "range_without_RPBE": [0.8, 0.6, 0.5]}}, "backward": {"rev-vdW-DF2_zero_point_change_to_the_top_eV": -0.01, "rev-vdW-DF2_prefactor_over_the_top_at_300_°C_per_s": "1.2e+12", "log10_rate_constant_per_s": {"rev-vdW-DF2": [10.7, 10.9, 11.1], "r²SCAN+rVV10": [11.2, 11.3, 11.4], "optB88-vdW": [11.2, 11.3, 11.4], "RPBE": [9.9, 10.3, 10.6], "range": [1.3, 1.0, 0.8], "range_without_RPBE": [0.5, 0.4, 0.3]}}, "from_the_gas": {"about": "Of an ideal gas that is trapped at every collision, and then either leaves or takes this step, on 15 sites a nm².", "collisions_per_site_and_s_at_10_Pa": [7600.0, 6900.0, 6400.0], "log10_chance_per_collision": {"rev-vdW-DF2": [0.0, 0.0, 0.0], "r²SCAN+rVV10": [0.0, 0.0, 0.0], "optB88-vdW": [0.0, 0.0, 0.0], "RPBE": [0.0, 0.0, 0.0], "range": [0.0, 0.0, 0.0], "range_without_RPBE": [0.0, 0.0, 0.0]}}}, "in_rev-vdW-DF2": {"apart": {"Al(CH3)Cl2*": "Al to 1 Al and 2 Ru; Cl to 1 Ru (×2)", "Al(CH3)Cl*": "Al to 2 Al and 2 Ru; Cl to 1 Ru", "Cl*": "Cl to 1 Al and 2 Ru"}, "along_the_path": {"before": {"eV_against_the_top_on_the_structures_mesh": -0.01, "parting_Al1–Cl6_Å": 2.27, "bonded": "Al to 1 Al and 2 Ru; Cl to 1 Al; Cl to 1 Ru"}, "top": {"eV_against_the_top_on_the_structures_mesh": 0.0, "parting_Al1–Cl6_Å": 2.36, "bonded": "Al to 1 Al and 2 Ru; Cl to 1 Al; Cl to 1 Ru"}, "after": {"eV_against_the_top_on_the_structures_mesh": -0.3, "parting_Al1–Cl6_Å": 3.47, "bonded": "Al to 2 Al and 2 Ru; Cl to 1 Al and 2 Ru; Cl to 1 Ru"}}, "at_the_top": {"bonds_to_the_slab_Å": {"Al1–Ru(s)": [2.55, 2.62], "Al1–Al(s)": [2.65], "Cl6–Al(s)": [2.67], "Cl7–Ru(s)": [2.6]}, "own_bonds_Å": {"Al1–C2": 1.98, "C2–H3": 1.1, "C2–H4": 1.1, "C2–H5": 1.11, "Al1–Cl6": 2.36, "Al1–Cl7": 2.21}, "bader_charge_e": -0.1, "bader_charges_e": {"Al1": 2.04, "C2": -0.72, "H3": 0.03, "H4": 0.03, "H5": 0.01, "Cl6": -0.76, "Cl7": -0.72}, "work_function_eV": {"clean": 4.91, "with_it": 4.8}, "d_band_centre_of_the_bonded_atoms_when_clean_eV": -0.83, "largest_move_of_a_slab_atom_Å": 0.17, "wavenumbers_cm-1": "39i 47 59 73 100 127 136 153 209 240 268 390 561 614 644 1159 1362 1370 2840 2953 3023", "structure_Å": "Al1 0.00 0.00 2.05; C2 0.35 1.72 2.97; H3 1.20 1.55 3.66; H4 -0.55 2.00 3.54; H5 0.63 2.59 2.35; Cl6 1.81 -1.49 2.35; Cl7 -1.72 -1.23 2.69; Al(s) 1.14 -0.89 -0.17; Ru(s) 0.36 1.59 0.09; Ru(s) -1.47 -0.98 0.11"}}, "notes": ["No barrier was sought between the gas and its adsorbed state."], "run_times": ["a search for a fragment's poses with the learned potential PET-MAD (71 atoms): 451 s on 16 vCPUs (Intel Xeon).", "a search for a step's saddles with the learned potential PET-MAD (71 atoms): 776 s on 16 vCPUs (Intel Xeon).", "rev-vdW-DF2 search for a saddle and its ends in our DFT code, with the learned potential PET-MAD choosing the steps (71 atoms): 739 s on 16 vCPUs (Intel Xeon).", "rev-vdW-DF2 relaxation of a slab in our DFT code (64 atoms): 22 s on 16 vCPUs (AMD EPYC).", "rev-vdW-DF2 single point on a slab in our DFT code, with a search for lower electronic states, 3 runs (64 to 71 atoms): 15 to 615 s each on 16 vCPUs (AMD EPYC, Intel Xeon).", "r²SCAN+rVV10 single point on a slab in our DFT code, with a search for lower electronic states, 2 runs (64 to 71 atoms): 202 to 333 s each on 16 vCPUs (Intel Xeon).", "optB88-vdW single point on a slab in our DFT code, with a search for lower electronic states, 2 runs (64 to 71 atoms): 29 to 82 s each on 16 vCPUs (AMD EPYC, Intel Xeon).", "RPBE single point on a slab in our DFT code, with a search for lower electronic states, 2 runs (64 to 71 atoms): 23 to 24 s each on 16 vCPUs (AMD EPYC).", "searches for saddles and their ends with a learned potential, and not DFT (71 atoms): 18 s on one shared H100.", "rev-vdW-DF2 force constants of an adsorbate by finite differences in our DFT code, 2 runs (71 atoms): 165 to 484 s each on 16 vCPUs (AMD EPYC, Intel Xeon)."]}